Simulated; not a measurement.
{"material": "amorphous SiO₂/largely crystalline HfO₂ with an oxide layer of Bi, at 3.6×10¹⁴ cations/cm²", "family": "thinner and thicker dipole layers between amorphous silica and largely crystalline hafnia", "design": {"dopant": "Bi", "codopant": null, "share": 50, "cations": 4}, "added_cations_1e14_per_cm2": {"Bi": 3.63}, "method": "Learned potentials made this structure. NEP89 quenched the two films, and PET-MAD relaxed them, and then, with every mass set to 25 u, melted the middle of the stack at 5000 K, held it at 3200 K for 4.5 ps, cooled it to 1400 K in 9 ps and then to 100 K, and relaxed it. r²SCAN at 500 eV (PAW, Γ point, dipole correction) then relaxed it for up to 12 steps, towards 0.12 eV/Å. Atoms tagged 0 stayed where the potentials put them, and those tagged 2 moved as one body. The undoped stacks' and crystalline oxides' values were calculated beforehand in the DFT code, with the same PAW files. A threshold shift is the vacuum step of a blank, which is the same stack with a layer of HfO₂, less this stack's. The blank's layer has as many cations as this one. What HSE06 adds to the blank is taken from a blank with eight. No cell was tested for whether bonds still join the silica to the hafnia.", "check_against_measurements": "At this dose the method failed its check. With La, Al and Y, mean shifts from the blank were 0.165 V off, where predicting no shift gives 0.166, though the three came out in the measured order. From the stack with no layer, which wasn't the check's zero, they were 0.05 V off. The measured values were interpolated or scaled from other doses, and the other elements and quantities are unchecked at this one. No measured shift was compared for Bi.", "limits": "There is no silicon channel, gate metal or fixed charge, and the layer was put at the interface by hand. The potentials have no explicit long-range electrostatics. PET-MAD's energies favour large dipoles more than r²SCAN's do, so it probably exaggerates differences between layers. The slab's free faces can set its gap. The melt's height is fixed by an assumed volume for each oxide, which the added thickness mostly repeats.", "note": "This is one small glass. Its step scatters from glass to glass by 0.6 to 1.2 V, depending on the layer, so only the mean of many is a prediction. A state's shares are as the DFT code divides it among the atoms, and another division would give other shares.", "zero_of_the_shifts": "The blank only adds HfO₂ to HfO₂, which should shift nothing, yet its vacuum step lies 0.21 ± 0.05 V from that of the stack with no layer, for an unknown cause. So the zero of these shifts is unsure by about that much, and those from the blank were mostly more negative than the measured ones.", "threshold_shift_of_all_cells_V": {"mean": -0.483, "standard_error": 0.069, "cells": 128, "mean_from_the_stack_with_no_layer": -0.269}, "r2SCAN": {"vacuum_step_hafnia_less_silica_eV": -0.094, "slab_gap_eV": 3.698, "highest_filled_state_shares": {"O": 0.94, "Si": 0.0, "Hf": 0.04, "Bi": 0.01}, "lowest_empty_state_shares": {"O": 0.43, "Si": 0.01, "Hf": 0.1, "Bi": 0.46}, "threshold_shift_V": -0.829, "largest_force_left_eV_per_angstrom": 0.087, "dopants": {"Bi": {"effective_coordination_number": 3.2, "oxygen_bond_angstrom": 2.167, "share_of_its_oxygens_on_Si": 0.42, "share_of_its_oxygens_on_Hf": 0.58}}, "Si_O_Si_bridges": 43, "oxygens_on_one_Si": 10, "O_O_bonds": 0}, "structure_from_the_learned_potentials": {"cell_angstrom": [10.5, 10.5, 28.0], "elements": "O O Si Si Si O O O Si O O Si O O Si O Si O Si Si O O O O O Si O Si O O O O Si O Si Si O O Si O O O O Si O O O O O O Si O O Si O O O O O O Si O Si O Si Si O O O Si Si O O O O O O O Hf O O Hf O Hf O Hf Hf O Hf O Hf Hf O O Hf O O O Hf O O O O O O Hf O O Hf O O Hf O O Hf O Hf O Hf O Hf Hf Hf O Hf O Hf O O O Hf O O O O O O O O O Hf O O Hf Bi O O Bi O O O Bi Bi O", "tags": "1110001110011001101110100001111000000010001001111010111100111110101110002211112111212211122112112221222112211121111121111221221112121211221111121111111111", "positions_angstrom": [[5.17, 9.12, 10.706], [10.135, 1.435, 9.263], [0.238, 5.474, 10.689], [5.177, 0.056, 6.82], [10.236, 8.836, 7.205], [8.065, 0.122, 8.519], [4.423, 2.204, 12.483], [2.035, 10.295, 10.569], [9.797, 0.618, 12.359], [1.141, 4.42, 7.599], [4.697, 5.555, 5.639], [0.826, 4.523, 13.551], [10.141, 4.076, 10.044], [2.021, 5.082, 5.234], [1.091, 3.98, 6.033], [2.169, 8.155, 12.104], [6.084, 8.616, 12.021], [6.965, 6.523, 6.782], [9.394, 10.48, 9.459], [4.793, 4.75, 9.437], [1.159, 6.178, 9.537], [5.476, 10.496, 8.382], [7.989, 6.803, 9.169], [4.266, 1.364, 6.42], [8.49, 2.088, 6.79], [3.159, 6.142, 5.765], [2.283, 10.496, 5.449], [5.358, 10.498, 9.942], [1.034, 4.95, 11.98], [1.765, 2.421, 10.201], [5.067, 5.917, 10.494], [9.384, 10.019, 6.409], [2.674, 8.983, 5.963], [4.204, 9.258, 6.54], [2.622, 1.268, 6.433], [8.585, 3.684, 6.446], [8.774, 4.814, 7.626], [2.877, 6.382, 7.352], [2.39, 1.058, 9.619], [6.706, 0.15, 6.213], [2.934, 7.616, 5.081], [1.292, 8.655, 6.794], [2.05, 3.549, 13.919], [8.154, 0.487, 6.941], [1.854, 2.555, 5.854], [9.157, 10.343, 11.052], [3.214, 4.592, 9.159], [5.499, 7.263, 12.761], [5.342, 3.427, 10.206], [9.471, 7.399, 7.013], [5.043, 2.144, 11.06], [7.084, 4.106, 5.855], [6.001, 9.768, 13.119], [0.14, 2.577, 10.315], [6.248, 1.056, 10.798], [7.509, 8.222, 11.352], [10.009, 3.853, 5.6], [5.543, 4.683, 8.003], [3.17, 10.305, 13.257], [9.623, 6.538, 11.135], [8.052, 6.78, 10.799], [5.927, 4.429, 13.206], [2.08, 9.75, 12.159], [2.164, 1.002, 7.992], [5.581, 5.667, 12.115], [2.068, 5.464, 8.415], [9.825, 4.112, 13.987], [4.028, 1.139, 10.034], [10.155, 2.12, 11.79], [8.352, 6.4, 7.645], [6.032, 5.204, 6.529], [10.206, 9.215, 8.786], [9.356, 3.371, 21.275], [1.85, 10.232, 20.656], [9.23, 1.45, 19.149], [2.882, 3.293, 17.264], [7.496, 7.89, 17.222], [4.332, 8.558, 15.308], [3.293, 8.632, 21.104], [4.426, 1.45, 19.193], [7.808, 4.262, 19.248], [1.201, 6.934, 18.799], [9.935, 8.715, 22.919], [5.881, 3.835, 19.998], [1.881, 1.637, 22.581], [3.062, 1.595, 20.918], [4.739, 0.051, 14.522], [5.104, 5.825, 19.989], [6.322, 7.76, 15.583], [4.11, 3.414, 21.07], [8.668, 1.452, 21.07], [0.368, 10.48, 18.888], [6.612, 9.767, 15.63], [6.792, 4.788, 21.815], [5.87, 0.114, 20.019], [2.647, 5.157, 19.037], [9.747, 7.065, 21.034], [7.194, 7.778, 22.846], [5.918, 6.652, 21.894], [9.505, 0.049, 17.059], [9.861, 10.207, 20.779], [1.486, 3.587, 20.781], [1.962, 8.683, 22.734], [6.753, 1.334, 17.755], [5.261, 9.377, 18.242], [0.607, 6.958, 22.494], [1.704, 6.847, 20.796], [1.629, 1.656, 19.23], [6.176, 7.602, 18.887], [5.304, 3.895, 18.028], [1.873, 5.062, 22.804], [4.539, 2.07, 17.248], [0.962, 5.985, 14.321], [9.016, 0.861, 13.739], [7.603, 10.038, 17.362], [7.495, 9.322, 19.284], [8.701, 5.275, 21.035], [7.839, 3.283, 15.974], [1.256, 3.555, 18.609], [3.924, 0.286, 16.445], [3.844, 5.3, 17.313], [3.004, 5.208, 21.095], [0.493, 3.42, 22.475], [4.075, 5.073, 15.402], [8.363, 8.575, 21.441], [9.877, 1.455, 22.762], [3.437, 8.917, 17.24], [0.053, 5.303, 18.992], [1.659, 9.937, 17.277], [7.36, 10.368, 21.439], [4.085, 3.7, 13.925], [9.897, 5.246, 22.816], [4.914, 2.118, 15.105], [5.378, 8.423, 20.657], [7.446, 6.908, 20.383], [3.012, 8.261, 19.168], [3.923, 6.798, 22.156], [4.289, 0.056, 21.342], [7.842, 6.913, 14.674], [0.053, 8.495, 18.768], [8.385, 2.886, 17.828], [6.728, 2.041, 20.504], [5.203, 6.851, 17.222], [0.669, 10.305, 22.369], [9.724, 6.679, 15.601], [2.4, 6.936, 17.069], [10.28, 3.115, 17.384], [0.424, 10.483, 15.458], [0.654, 10.304, 12.752], [7.218, 5.659, 11.575], [10.493, 8.526, 15.1], [8.006, 3.062, 13.938], [2.924, 7.011, 13.744], [3.85, 5.386, 12.632]]}, "structure_after_r2SCAN": {"cell_angstrom": [10.5, 10.5, 28.0], "elements": "O O Si Si Si O O O Si O O Si O O Si O Si O Si Si O O O O O Si O Si O O O O Si O Si Si O O Si O O O O Si O O O O O O Si O O Si O O O O O O Si O Si O Si Si O O O Si Si O O O O O O O Hf O O Hf O Hf O Hf Hf O Hf O Hf Hf O O Hf O O O Hf O O O O O O Hf O O Hf O O Hf O O Hf O Hf O Hf O Hf Hf Hf O Hf O Hf O O O Hf O O O O O O O O O Hf O O Hf Bi O O Bi O O O Bi Bi O", "tags": "1110001110011001101110100001111000000010001001111010111100111110101110002211112111212211122112112221222112211121111121111221221112121211221111121111111111", "positions_angstrom": [[5.154, 9.148, 10.682], [10.139, 1.451, 9.216], [0.246, 5.506, 10.652], [5.177, 0.056, 6.82], [10.236, 8.836, 7.205], [8.065, 0.122, 8.519], [4.522, 2.141, 12.54], [2.02, 10.275, 10.477], [9.772, 0.671, 12.302], [1.141, 4.42, 7.599], [4.697, 5.555, 5.639], [0.842, 4.597, 13.481], [10.144, 4.116, 9.985], [2.021, 5.082, 5.234], [1.091, 3.98, 6.033], [2.118, 8.18, 12.07], [6.111, 8.642, 11.954], [6.965, 6.523, 6.782], [9.404, 10.495, 9.438], [4.783, 4.78, 9.426], [1.152, 6.217, 9.495], [5.476, 10.496, 8.382], [8.012, 6.822, 9.15], [4.266, 1.364, 6.42], [8.49, 2.088, 6.79], [3.159, 6.142, 5.765], [2.283, 10.496, 5.449], [5.348, 10.529, 9.934], [1.08, 4.968, 11.901], [1.755, 2.434, 10.195], [5.089, 5.995, 10.408], [9.384, 10.019, 6.409], [2.674, 8.983, 5.963], [4.204, 9.258, 6.54], [2.622, 1.268, 6.433], [8.585, 3.684, 6.446], [8.774, 4.814, 7.626], [2.877, 6.382, 7.352], [2.38, 1.074, 9.61], [6.706, 0.15, 6.213], [2.934, 7.616, 5.081], [1.292, 8.655, 6.794], [2.064, 3.617, 13.861], [8.154, 0.487, 6.941], [1.854, 2.555, 5.854], [9.127, 10.375, 11.019], [3.205, 4.593, 9.161], [5.516, 7.308, 12.7], [5.288, 3.477, 10.257], [9.471, 7.399, 7.013], [5.052, 2.158, 11.07], [7.084, 4.106, 5.855], [6.073, 9.774, 13.065], [0.127, 2.612, 10.264], [6.261, 1.094, 10.752], [7.522, 8.261, 11.268], [10.009, 3.853, 5.6], [5.543, 4.683, 8.003], [3.179, 10.39, 13.094], [9.638, 6.564, 11.124], [8.076, 6.81, 10.775], [5.923, 4.486, 13.1], [2.065, 9.773, 12.08], [2.164, 1.002, 7.992], [5.572, 5.731, 12.036], [2.068, 5.464, 8.415], [9.832, 4.186, 13.842], [4.02, 1.167, 10.046], [10.094, 2.174, 11.72], [8.352, 6.4, 7.645], [6.032, 5.204, 6.529], [10.206, 9.215, 8.786], [9.479, 3.654, 21.03], [1.973, 10.514, 20.411], [9.312, 1.713, 18.898], [3.029, 3.555, 17.079], [7.618, 8.213, 16.918], [4.396, 8.82, 15.094], [3.416, 8.915, 20.859], [4.519, 1.704, 18.982], [7.934, 4.559, 19.012], [1.313, 7.216, 18.555], [10.057, 8.998, 22.674], [6.017, 4.117, 19.793], [2.004, 1.919, 22.336], [3.184, 1.878, 20.673], [4.783, 0.32, 14.315], [5.221, 6.107, 19.722], [6.411, 8.13, 15.287], [4.233, 3.696, 20.825], [8.79, 1.735, 20.825], [0.466, 10.755, 18.657], [6.637, 10.141, 15.449], [6.914, 5.07, 21.57], [5.996, 0.388, 19.793], [2.759, 5.45, 18.794], [9.87, 7.348, 20.788], [7.316, 8.061, 22.601], [6.041, 6.934, 21.649], [9.612, 0.324, 16.823], [9.984, 10.489, 20.534], [1.608, 3.87, 20.536], [2.084, 8.966, 22.489], [6.831, 1.605, 17.585], [5.381, 9.657, 17.998], [0.73, 7.241, 22.249], [1.827, 7.13, 20.551], [1.704, 1.935, 18.987], [6.306, 7.89, 18.631], [5.45, 4.155, 17.817], [1.996, 5.345, 22.559], [4.681, 2.317, 17.064], [0.987, 6.07, 14.224], [9.021, 0.929, 13.69], [7.702, 10.333, 17.138], [7.611, 9.587, 19.038], [8.823, 5.558, 20.79], [7.868, 3.496, 15.776], [1.372, 3.83, 18.362], [3.977, 0.562, 16.204], [4.013, 5.577, 17.153], [3.127, 5.491, 20.85], [0.616, 3.703, 22.23], [4.098, 5.277, 15.23], [8.486, 8.857, 21.196], [9.999, 1.738, 22.517], [3.546, 9.185, 17.021], [0.173, 5.592, 18.761], [1.767, 10.194, 17.078], [7.483, 10.651, 21.193], [4.098, 3.838, 13.856], [10.02, 5.528, 22.57], [5.086, 2.374, 14.985], [5.5, 8.706, 20.412], [7.563, 7.196, 20.137], [3.147, 8.52, 18.933], [4.045, 7.081, 21.911], [4.411, 0.338, 21.097], [7.939, 7.289, 14.357], [0.157, 8.767, 18.549], [8.487, 3.167, 17.616], [6.848, 2.328, 20.28], [5.354, 7.129, 16.952], [0.791, 10.588, 22.123], [9.731, 6.97, 15.407], [2.54, 7.215, 16.827], [10.372, 3.412, 17.161], [0.554, 10.712, 15.256], [0.656, 10.396, 12.646], [7.221, 5.691, 11.517], [10.679, 8.722, 14.914], [8.007, 3.163, 13.77], [2.939, 7.096, 13.726], [3.846, 5.462, 12.517]]}, "run_times": ["melt and quench of 2 cells with the learned potential PET-MAD, 64 runs (154 atoms): 1,754 to 5,091 s each on 4 vCPUs (AMD EPYC, Intel Xeon).", "r²SCAN relaxation, 128 runs (154 atoms): 95 to 1,143 s each on 16 vCPUs (AMD EPYC, Intel Xeon).", "HSE06 single point, 4 runs (154 atoms): 344 to 1,081 s each on 16 vCPUs (AMD EPYC, Intel Xeon)."]}